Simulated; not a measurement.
{"formula": "SrMoO3", "space_group": "Ibam", "property": "electric field gradients and quadrupole couplings", "method": {"name": "r²SCAN+U (U = 2.7 eV on Mo)", "program": "dft", "known_error": "In our tests on 74 crystals, none a known magnet or with a U, 83 quadrupole couplings lay typically 10% from the measured ones, but small ones can be far off, and in four salts with nearly degenerate d orbitals Fe's Mössbauer splittings were mostly 1.6 to 3 times too large."}, "notes": ["The gradients are for atoms at rest. Vzz is the tensor's principal value of largest size. A coupling is the size of eQVzz/h, for the isotope's tabulated quadrupole moment Q (Stone, IAEA, INDC(NDS)-0833, 2021). A site's number counts its element's sites in the structure's order.", "The gradients are those of the magnetic state, whose order, uneven filling of the orbitals or slight distortion can give a site a gradient or an asymmetry that the structure's symmetry forbids. Where it makes a site's atoms differ, the largest is given. An NQR line leaves out the hyperfine field of that order, which would split it.", "The remaining notes are on the crystal's structure and ground state.", "The gap in r²SCAN+U may be too narrow, but a U on Mo or W can also open a gap in a crystal that is really a metal.", "r²SCAN+U can choose the wrong magnetic order, or give one to a crystal that really has none.", "With a U, an order of the d orbitals can distort a crystal far more than it really does."], "caution": "The crystal's structure or ground state is in some doubt; see the notes after the results.", "structure": {"cell": {"a": 5.675, "b": 5.718, "c": 7.932}, "sites": [["Sr", "4a", 0, 0, 0.25], ["Mo", "4d", 0.5, 0, 0], ["O", "4b", 0.5, 0, 0.25], ["O", "8j", 0.2133, 0.2048, 0]], "relaxed_in": "r²SCAN+U (U = 2.7 eV on Mo)", "starting_structure": "a calculated one from the Materials Project"}, "values": {"sites": {"Sr": {"Vzz_1e21_V_per_m2": -5.97, "asymmetry": 0.18, "isotope": "87Sr", "quadrupole_coupling_size_MHz": 44.0, "highest_NQR_line_MHz": 7.32}, "Mo": {"Vzz_1e21_V_per_m2": -8.02, "asymmetry": 0.4, "isotope": "95Mo", "quadrupole_coupling_size_MHz": 4.27, "highest_NQR_line_MHz": 1.24}, "O1": {"Vzz_1e21_V_per_m2": 2.48, "asymmetry": 0.16, "Vzz_axis": "along c (towards a neighbouring Mo)", "isotope": "17O", "quadrupole_coupling_size_MHz": 1.54, "highest_NQR_line_MHz": 0.459}, "O2": {"Vzz_1e21_V_per_m2": 4.75, "asymmetry": 0.79, "Vzz_axis": "towards a neighbouring Mo", "isotope": "17O", "quadrupole_coupling_size_MHz": 2.94, "highest_NQR_line_MHz": 0.804}}}, "ground_state": {"method": "r²SCAN+U", "program": "dft", "energy_above_hull_meV_per_atom": 0, "magnetic_order": "antiferromagnetic"}, "notes_on_the_results": {"notes": ["By Löwdin's projections, O1's p orbital along the axis of Vzz holds 1.60 electrons, and the two across it 1.68 each on average; O2's p orbital along the axis of Vzz holds 1.58 electrons, and the two across it 1.71 each on average. These counts move charge from anions to cations, so they compare only between sites with like neighbours, and to about 0.03 electron. In our tests an imbalance of under 0.2 electron followed the gradient poorly.", "The remaining notes are on the crystal's structure and ground state.", "The crystal's structure is within 0.1 Å of space group I4/mcm.", "The crystal's relaxation began in space group I4/mcm with 10 atoms in the primitive cell, and didn't keep that symmetry.", "The electrons with a U may settle in several states, and this is the lowest that a search found in this cell."]}, "run_times": {"this_property": ["r²SCAN+U single point with electric field gradients (20 atoms, 150 k-points, spin-polarised): 21 s on 16 vCPUs (AMD EPYC).", "r²SCAN+U single point (20 atoms, 150 k-points, spin-polarised): 28 s on 16 vCPUs (AMD EPYC).", "Together these used 13 vCPU-minutes."]}}